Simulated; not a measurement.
{"formula": "LaRhPtIn2", "space_group": "P4/nmm", "property": "optical response and colour of a metal", "method": {"name": "r²SCAN", "program": "dft", "known_error": "In our tests on 21 metals, its reflectance near 633 nm missed the measured one by 4 percentage points in the median, but by 19 to 28 in copper, TiN and AuAl₂, and in an earlier test by 38 in VN."}, "notes": ["The spectrum is that of independent particles, without local fields or spin–orbit coupling. The free electrons' damping isn't calculated, but taken as 0.1 eV. The transitions between bands are smeared by 0.1 eV, and their lifetimes, which would smooth peaks and dips, are left out.", "A reflectance is a flat surface's at normal incidence, and the colour is that of its mirror reflection in daylight. They and ε are means over polarisations. The film is free-standing and has that mean ε, and the sunlight is AM1.5G. The sphere is far smaller than the wavelength, and a value for a range is a mean over photon energy.", "r²SCAN misplaces the f levels of La, so the transitions from or to them are unreliable.", "The lowest plasmon is taken as the first energy at which ε₁ rises through zero with an ε₂ under 2, or under 5 if that zero is sharp. The strongest peak of energy loss can lie far higher. Over 8 eV ε₁ often grazes zero, so the plasmon can be many eV wide, and another zero could have counted. Its energy hasn't been tested against measurement."], "structure": {"origin_choice": 2, "cell": {"a": 4.571, "c": 10.744}, "sites": [["La", "2c", 0.25, 0.25, 0.2336], ["Rh", "2a", 0.75, 0.25, 0], ["Pt", "2c", 0.25, 0.25, 0.6366], ["In", "2b", 0.75, 0.25, 0.5], ["In", "2c", 0.25, 0.25, 0.8801]], "relaxed_in": "r²SCAN", "starting_structure": "a calculated one from the Open Quantum Materials Database"}, "values": {"unscreened_plasma_energy_of_free_electrons_eV": 3.92, "least_unscreened_plasma_energy_over_polarisations_eV": 3.2, "polarisation_of_plasmon_and_onset": "across c", "lowest_plasmon_eV": 11.81, "interband_onset_eV": null, "reflectance_percent": {"450 nm": 46, "550 nm": 52, "633 nm": 54, "650 nm": 54}, "permittivity_at_633_nm": {"ε1": -2.9, "ε2": 16}, "interband_ε2": {"0.5 eV": 68, "0.75 eV": 53, "1 eV": 37, "1.25 eV": 25, "1.5 eV": 20, "2 eV": 15, "3 eV": 10, "5 eV": 5.3}, "plasmonic_quality_−ε1/ε2_at_633_nm": 0.18, "colour_CIELAB": {"L*": 77, "a*": -3, "b*": 5, "C*": 6}, "sunlight_absorbed_by_an_opaque_piece_percent": 41, "daylight_through_a_10_nm_film_percent": 29, "width_of_hyperbolic_range_eV": 0.0, "absorption_of_a_small_sphere_in_water_um2_per_um3": {"400 to 700 nm": 21, "700 to 1350 nm": 6.1}, "mean_interband_ε2_from_800_to_2500_nm": 40}, "ground_state": {"method": "r²SCAN", "program": "dft", "energy_above_hull_meV_per_atom": 77, "magnetic_order": "none"}, "notes_on_the_results": {"notes": ["The free electrons' plasma energy is 3.92 eV (4.2 across c and 3.2 along c). The plasmon is given for light polarised across c, where the crystal conducts best. That polarisation's ε₁ first rises through zero at 3.10 eV, but with an ε₂ of 9.1 that is too damped to count as a plasmon. The lowest zero that is sharp, or has little loss, is the plasmon at 11.81 eV.", "For light polarised across c, the ε₂ of the transitions between bands is already over 1 at 0.3 eV, the lowest energy that is looked at, so no onset is given. A clear window, in which it stays under 1 just above the plasmon, is looked for only where the plasmon lies under 5 eV.", "At 633 nm, depending on the polarisation, it reflects 55% across c and 51% along c, a contrast of 4 points.", "The absorption of a small sphere of it in water has no strong, clear peak between 0.5 and 5 eV, but rises to 79 μm² per μm³ by 5 eV. The sphere's plasmon needs ε₁ near −3.5 and a small ε₂.", "From 5.30 eV to 5.91 eV, ε₁ is negative for one polarisation and positive for another, and that is the widest of several such stretches. But to count as hyperbolic it has to be larger in size than ε₂ in both, and no such range is 0.05 eV wide. Within that stretch it comes nearest at 5.72 eV, where ε is 0.91 + 5.3i across c and −2.0 + 5.8i along c."]}, "run_times": {"this_property": ["r²SCAN single point with independent-particle optics (10 atoms, 256 k-points, 128-point k-mesh for the optics, 184 bands, k·p interpolation between the k-points): 2.6 min on 4 vCPUs (AMD EPYC)."]}}